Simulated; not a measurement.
{"material": "amorphous Si₅₉N₄₁ at 2.426 g/cm³", "family": "covalent amorphous films", "design": {"base": "Si", "second": "N", "second_percent": 41, "third": null, "third_percent": 0, "fourth": null, "fourth_percent": 0, "packing": 88}, "nominal_atomic_percent": {"N": 41.0, "Si": 59.0}, "method": "One cell of this glass, which learned potentials quenched from the melt and DFT then relaxed. One cell's values scatter about the glass's. Springs hindered gas molecules from forming while it was hot, and where there is Si they also hinder any O from bonding to C or H. The density is an input. So fast a quench leaves far more dangling bonds than a real film has, and the composition may really crystallise or unmix. VASP then calculated the cells in r²SCAN+rVV10 at one k-point, without spin. A cell counts as relaxed if no force is over 0.15 eV/Å. A learned potential proposes how the ions follow a strain or a field, and directions in which it slides are pinned. That can leave one cell's modulus a fifth too high. The moduli are Voigt's averages, an upper bound. Neighbours are counted within 0.4 Å of the sum of their covalent radii but not across four-membered rings, and their means are over the atoms other than hydrogen. The mean bond length averages each kind of bond's median, and leaves out bonds to hydrogen. The formation energy is from the elements' crystals and molecules, whose runs had their own cutoff and k-meshes, with no correction. The electrons' responses are plain r²SCAN's. The spectrum is of independent electrons on a finer mesh, with the empty bands raised by HSE06's shift. The index is at 633 nm, from ε∞ in a finite field, with that spectrum's dispersion. A defect's absorption can pull a cell's index below √ε∞.", "check_against_measurements": {"summary": "Against measurements on deposited films, at their measured densities, this method's mean error, and its root-mean-square error in a change, were: Young's modulus 15% high and 31% (9 cases, and 4 with no value); index 31% high and 76% (10 cases, and 7 with no value); dielectric constant κ 4% low and 23% (13 cases, and 1 with no value). Over amorphous materials of all sorts, they were 1% high and 2% for 50 bond lengths, and 1% high and 13% for 53 coordination numbers. The index did no better than predicting no change. No formation energy or thermal conductivity was compared.", "properties": {"Young's modulus": {"bar": "missed, with an error in a change of 31%, against a bar of 22% and 143% for predicting no change", "least_change_taken_as_resolved": "37%"}, "dielectric constant κ": {"bar": "missed, with an error in a change of 23%, against a bar of 15% and 40% for predicting no change", "least_change_taken_as_resolved": "27%"}, "mean bond length": {"bar": "missed, with an error in a change of 2.7% among films, against a bar of 2% and 22% for predicting no change", "least_change_taken_as_resolved": "4%"}, "mean coordination number": {"bar": "missed, with an error in a change of 13% (15% among films), against a bar of 10% and 69% for predicting no change", "least_change_taken_as_resolved": "17%"}}, "failed": {"refractive index": "an error in a change of 76%, against a bar of 3.5% and 18% for predicting no change"}}, "atoms_in_the_cell": {"N": 42, "Si": 60}, "density_g_per_cm3": 2.426, "youngs_modulus_gpa": 167.355, "mean_coordination": 3.569, "mean_bond_length_angstrom": 1.975, "formation_energy_ev_per_atom": -0.596, "pressure_gpa": -9.014, "bulk_modulus_gpa": 90.762, "shear_modulus_gpa": 70.159, "failures": [], "structure_from_the_learned_potential": {"cubic_cell_side_angstrom": 11.588, "positions_angstrom": {"N": [[8.105, 8.774, 9.106], [8.402, 1.846, 7.643], [7.581, 3.13, 10.153], [3.869, 0.096, 4.729], [6.744, 4.011, 7.515], [5.611, 1.694, 8.755], [9.525, 4.6, 0.07], [11.394, 0.335, 3.08], [9.805, 7.358, 10.918], [1.175, 7.392, 9.637], [5.619, 8.454, 7.538], [10.142, 3.115, 9.368], [6.616, 10.728, 9.628], [3.93, 11.488, 10.248], [1.265, 4.278, 9.428], [11.362, 1.546, 7.854], [11.377, 6.009, 1.53], [1.388, 1.379, 5.319], [8.927, 5.38, 2.692], [5.983, 1.356, 0.028], [8.455, 5.699, 9.174], [5.457, 8.032, 10.22], [7.59, 2.854, 4.846], [5.614, 4.372, 0.145], [3.265, 0.645, 7.52], [8.501, 0.792, 3.351], [8.459, 9.923, 0.035], [3.438, 5.783, 10.471], [10.372, 7.675, 7.986], [4.018, 0.067, 1.665], [10.227, 1.887, 5.208], [10.396, 2.798, 2.298], [7.676, 3.052, 1.646], [0.216, 3.758, 6.892], [3.501, 3.482, 7.884], [5.838, 1.436, 3.045], [1.728, 10.256, 6.218], [9.699, 11.536, 9.529], [11.249, 9.634, 10.974], [1.349, 10.576, 9.413], [5.218, 2.222, 5.949], [1.968, 1.733, 9.786]], "Si": [[2.57, 0.205, 5.978], [11.5, 10.183, 3.328], [2.073, 9.258, 2.816], [10.111, 1.439, 3.463], [3.646, 5.548, 4.474], [1.448, 5.751, 10.413], [0.514, 7.264, 8.033], [4.695, 6.575, 9.525], [0.038, 2.115, 6.217], [10.223, 8.253, 6.312], [2.709, 3.294, 9.493], [10.372, 6.392, 2.883], [6.696, 7.417, 6.567], [4.403, 2.021, 7.49], [1.223, 9.003, 10.385], [1.17, 1.213, 11.386], [5.538, 5.855, 1.259], [3.401, 5.068, 2.13], [8.965, 4.186, 10.077], [5.24, 8.189, 0.357], [2.169, 7.496, 4.472], [4.05, 7.561, 7.594], [7.071, 2.63, 8.536], [10.67, 5.946, 11.516], [1.263, 5.092, 1.212], [6.346, 3.64, 5.819], [0.56, 2.802, 1.761], [2.598, 0.227, 9.126], [7.319, 6.15, 2.889], [3.898, 4.307, 11.348], [6.692, 2.977, 0.113], [0.867, 5.347, 6.676], [1.306, 1.22, 3.479], [8.325, 10.386, 9.941], [5.962, 5.822, 4.865], [11.381, 11.185, 10.216], [6.348, 9.002, 9.078], [9.806, 1.496, 8.622], [3.084, 11.227, 0.229], [5.423, 0.911, 4.728], [3.127, 11.366, 3.151], [5.684, 0.467, 1.549], [9.162, 7.36, 9.275], [11.552, 6.66, 4.907], [0.07, 3.256, 8.554], [5.548, 0.5, 10.055], [6.909, 5.617, 8.258], [7.686, 8.527, 3.035], [7.404, 2.143, 3.167], [6.971, 9.858, 1.14], [7.703, 11.474, 4.914], [9.187, 3.944, 1.668], [2.129, 8.541, 6.636], [8.101, 9.006, 5.335], [0.114, 9.919, 5.632], [9.9, 8.894, 0.194], [8.597, 1.748, 5.88], [9.928, 8.651, 2.489], [2.837, 8.927, 0.574], [3.214, 4.973, 6.806]]}}, "structure_relaxed_by_dft": {"cubic_cell_side_angstrom": 11.588, "positions_angstrom": {"N": [[8.076, 8.77, 9.125], [8.399, 1.836, 7.633], [7.581, 3.119, 10.143], [3.878, 0.102, 4.72], [6.769, 4.005, 7.497], [5.613, 1.696, 8.739], [9.51, 4.601, 0.061], [11.385, 0.313, 3.105], [9.753, 7.37, 10.933], [1.165, 7.398, 9.649], [5.59, 8.389, 7.567], [10.144, 3.107, 9.355], [6.586, 10.721, 9.624], [3.917, 11.515, 10.251], [1.271, 4.285, 9.409], [11.348, 1.537, 7.842], [11.391, 6.01, 1.481], [1.381, 1.337, 5.311], [8.952, 5.386, 2.671], [5.982, 1.362, 0.017], [8.466, 5.682, 9.173], [5.447, 8.03, 10.255], [7.601, 2.86, 4.835], [5.612, 4.374, 0.17], [3.266, 0.662, 7.512], [8.494, 0.792, 3.371], [8.437, 9.941, 0.045], [3.431, 5.795, 10.53], [10.354, 7.692, 7.993], [4.002, 0.121, 1.667], [10.235, 1.886, 5.201], [10.401, 2.796, 2.293], [7.684, 3.048, 1.635], [0.244, 3.74, 6.885], [3.525, 3.517, 7.881], [5.837, 1.465, 3.04], [1.755, 10.239, 6.238], [9.682, 11.539, 9.533], [11.233, 9.638, 10.981], [1.341, 10.578, 9.42], [5.229, 2.241, 5.929], [1.943, 1.749, 9.76]], "Si": [[2.587, 0.203, 5.974], [11.511, 10.165, 3.332], [2.085, 9.235, 2.809], [10.11, 1.437, 3.456], [3.696, 5.536, 4.505], [1.367, 5.732, 10.455], [0.494, 7.241, 8.047], [4.656, 6.583, 9.581], [0.044, 2.104, 6.211], [10.189, 8.278, 6.329], [2.718, 3.317, 9.496], [10.408, 6.377, 2.855], [6.713, 7.43, 6.572], [4.411, 2.042, 7.479], [1.209, 8.999, 10.397], [1.151, 1.229, 11.355], [5.559, 5.842, 1.265], [3.395, 5.093, 2.159], [8.97, 4.175, 10.075], [5.244, 8.21, 0.385], [2.172, 7.486, 4.474], [4.037, 7.444, 7.609], [7.077, 2.625, 8.529], [10.671, 5.946, 11.455], [1.286, 5.085, 1.234], [6.363, 3.653, 5.806], [0.558, 2.797, 1.75], [2.592, 0.235, 9.116], [7.349, 6.147, 2.875], [3.866, 4.307, 11.379], [6.695, 2.984, 0.105], [0.887, 5.338, 6.695], [1.297, 1.211, 3.483], [8.296, 10.389, 9.939], [6.008, 5.845, 4.862], [11.361, 11.181, 10.211], [6.322, 8.984, 9.098], [9.798, 1.495, 8.623], [3.071, 11.269, 0.23], [5.423, 0.925, 4.714], [3.122, 11.354, 3.147], [5.674, 0.49, 1.545], [9.141, 7.359, 9.286], [11.566, 6.629, 4.895], [0.082, 3.24, 8.558], [5.538, 0.509, 10.049], [6.953, 5.614, 8.232], [7.715, 8.528, 3.016], [7.413, 2.162, 3.162], [6.967, 9.887, 1.145], [7.703, 11.478, 4.905], [9.192, 3.947, 1.646], [2.165, 8.506, 6.643], [8.061, 9.042, 5.306], [0.176, 9.833, 5.64], [9.874, 8.893, 0.198], [8.605, 1.742, 5.87], [9.959, 8.639, 2.484], [2.826, 8.963, 0.567], [3.236, 5.031, 6.849]]}}, "run_times": ["melt and quenches on learned NEPs in LAMMPS, and an anneal on PET-MAD-S 1.6, 6 runs (98 to 102 atoms): 4,215 to 4,515 s each on 4 vCPUs (AMD EPYC).", "r²SCAN+rVV10 relaxation in VASP, 6 runs (98 to 102 atoms): 617 to 1,578 s each on 16 vCPUs (AMD EPYC).", "r²SCAN response to a field in VASP, 4 runs (98 to 102 atoms): 1,292 to 3,558 s each on 16 vCPUs (AMD EPYC).", "r²SCAN response to a field in VASP (again, by damped steps, as the Born charges had missed their sum rule), 3 runs (98 to 102 atoms): 4,679 to 12,824 s each on 16 vCPUs (AMD EPYC, Intel Xeon).", "r²SCAN+rVV10 force constants in VASP, 4 runs (98 to 102 atoms): 575 to 1,578 s each on 16 vCPUs (AMD EPYC, Intel Xeon).", "r²SCAN+rVV10 elastic constants in VASP, 6 runs (98 to 102 atoms): 878 to 1,919 s each on 16 vCPUs (AMD EPYC, Intel Xeon).", "HSE06 levels in VASP, 4 runs (98 to 102 atoms): 87 to 194 s each on 16 vCPUs (AMD EPYC, Intel Xeon).", "r²SCAN optical spectrum in VASP, 4 runs (98 to 102 atoms): 444 to 1,291 s each on 16 vCPUs (AMD EPYC)."]}